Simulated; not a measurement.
{"formula": "ScPtGa", "space_group": "Pnma", "property": "electric field gradients and quadrupole couplings", "method": {"name": "r²SCAN", "program": "dft", "known_error": "These runs use's own PAW data, which differ from the ground state's."}, "notes": ["The gradients are for atoms at rest. Vzz is the tensor's principal value of largest size. A coupling is the size of eQVzz/h, for the isotope's tabulated quadrupole moment Q (Stone, IAEA, INDC(NDS)-0833, 2021).", "Spin–orbit coupling is left out, which can move the gradients at and beside Pt. In our tests it moved some heavy elements' by next to nothing, and Bi's in Bi₂Se₃ by over half.", "We haven't compared a gradient at Pt with measurement, so the known error doesn't cover it."], "caution": "Some of these results are doubtful; see the notes after them.", "values": {"sites": {"Sc": {"Vzz_1e21_V_per_m2": 0.92, "asymmetry": 0.81, "isotope": "45Sc", "quadrupole_coupling_size_MHz": 4.91, "highest_NQR_line_MHz": 0.977}, "Pt": {"Vzz_1e21_V_per_m2": 34.2, "asymmetry": 0.23, "Vzz_axis": "towards a neighbouring Ga"}, "Ga": {"Vzz_1e21_V_per_m2": 10.5, "asymmetry": 0.09, "isotope": "69Ga", "quadrupole_coupling_size_MHz": 43.5, "highest_NQR_line_MHz": 21.8}}}, "structure": {"cell": {"a": 6.357, "b": 4.335, "c": 7.514}, "sites": [["Sc", "4c", 0.0094, 0.25, 0.2082], ["Pt", "4c", 0.2681, 0.25, 0.9081], ["Ga", "4c", 0.1874, 0.25, 0.5789]], "relaxed_in": "r²SCAN", "starting_structure": "a calculated one from the Materials Project"}, "ground_state": {"method": "r²SCAN", "program": "dft", "energy_above_hull_meV_per_atom": 0, "magnetic_order": "none"}, "notes_on_the_results": {"notes": ["By Löwdin's projections in the DFT code, Pt's d orbitals hold 8.98 electrons, and dxy + dx²−y² − (dxz + dyz)/2 − dz² is −0.04, with z along the axis of Vzz. These counts move charge from anions to cations, so they compare only between sites with like neighbours, and to about 0.03 electron. A positive imbalance makes Vzz more positive, but uneven p orbitals, which aren't counted, often outweigh it.", "The gradient at Pt is what is left of large parts that cancel.", "At Sc and Ga, a coarser mesh of k-points may change the gradient by up to a quarter, or by 0.04 × 10²¹ V/m² where it is small.", "Where the asymmetry is near 1, Vzz's sign and axis say little."]}, "run_times": {"this_property": ["r²SCAN single point with electric field gradients (12 atoms, 840 k-points): 48 s on 4 vCPUs (Intel Xeon).", "r²SCAN single point with electric field gradients on a coarser k-mesh as a check (12 atoms, 420 k-points): 34 s on 4 vCPUs (Intel Xeon).", "r²SCAN single point (12 atoms, 420 k-points): 32 s on 4 vCPUs (AMD EPYC).", "Together these used 7.6 vCPU-minutes."]}}